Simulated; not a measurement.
{"formula": "Sr2IrAl2", "space_group": "R-3m", "property": "orbital make-up of the electronic states", "method": {"name": "r²SCAN, with Löwdin's projections of the states", "program": "our DFT code", "known_error": "In our tests on 61 crystals, our DFT code and VASP agreed within 0.05 eV on a centre and 1 point on a share nine times in ten, but another choice of orbitals often changes a share by 10 to 60% of itself, and typically moves a centre by 0.1 eV, or by 0.3 for an early metal's d and 0.7 for a metal's p."}, "notes": ["Our DFT code projects the states on free atoms' orbitals, made orthogonal by Löwdin's method, and our own script averages over energy, so counts and shares are approximate.", "The values leave out spin–orbit coupling."], "caution": "The crystal's structure or ground state is in some doubt; see the notes after the results.", "values": {"filled_shells": null, "shares_at_the_fermi_level_percent": null}, "structure": {"cell": {"a": 4.279, "c": 28.895}, "sites": [["Sr", "6c", 0, 0, 0.4284], ["Ir", "3a", 0, 0, 0], ["Al", "6c", 0, 0, 0.3147]], "relaxed_in": "r²SCAN", "starting_structure": "a calculated one from the Alexandria database"}, "ground_state": {"method": "r²SCAN", "program": "our DFT code", "energy_above_hull_meV_per_atom": 58, "magnetic_order": "ferromagnetic", "kind_of_order_is_decided_in_this_method": false}, "notes_on_the_results": {"notes": ["A run for this analysis departs from the ground state's: a moment differs by 0.50 μB. So one of the two isn't converged, or they are in different states. For that reason its figures, which follow, don't count as the crystal's values. Filled states per atom, of the shells that this analysis covers, with their centre, and in brackets their mean energies around the 10% and the 90% mark: Ir 5d, 8.3 electrons at −2.88 eV (−4.78 to −1.57); Al 3p, 2.5 electrons at −2.98 eV (−6.65 to −0.51). Energies are from the Fermi level, and states are counted down to −12 eV, or −17 for Al 3p. A shell may have gaps between its marks, and a little weight in a distant band can pull either one far out.", "A run for this analysis departs from the ground state's: a moment differs by 0.50 μB. So one of the two isn't converged, or they are in different states. For that reason its figures, which follow, don't count as the crystal's values. States at the Fermi level, per eV and per atom of each element: Sr 4d 0.775, Ir 5d 0.411 and Al 3p 0.392. So the states there are 49% Sr 4d, 13% Ir 5d, 25% Al 3p and 13% in other orbitals. The d shell of Sr is wide enough to take in part of its neighbours' states, so its share can be too high. All the states, of both spins, per eV and atom: 0.634 at the Fermi level. Below it they average 0.568 over 0.3 eV and 0.585 over 1.5 eV, and above it 1.024 and 0.656. Within 1.5 eV of the Fermi level, and averaged over about 0.1 eV, that density is highest (1.12) at +0.20 eV, and stays above half of that from −0.08 to +0.62 eV. It is lowest (0.35) at −1.10 eV.", "The remaining notes are on the crystal's structure and ground state.", "The magnetic order is undecided, since no order with opposed spins was tried. DFT often gives a metal weak moments that the real one lacks, so this one's may not be real."]}, "run_times": {"this_property": ["Our DFT code, r²SCAN single point with density of states, 8 runs (5 atoms, 18×18×18 k-mesh for the density of states, spin-polarised): from 50 s (10×10×10 k-mesh) to 1.9 min (15×15×15 k-mesh) on 16 vCPUs (AMD EPYC), summing to 11 min.", "Of these, the runs added for the analysis of the shells (methods run: r²SCAN) used 85 vCPU-minutes.", "Of these, the runs added for the analysis of the Fermi level (methods run: r²SCAN) used 91 vCPU-minutes.", "A calculation may also rest on runs that weren't added for it."]}}